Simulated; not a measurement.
{"formula": "MgNb3O8", "space_group": "Cm", "property": "electric field gradients and quadrupole couplings", "method": {"name": "r²SCAN", "program": "dft", "known_error": "In our tests on 74 crystals, none a known magnet or with a U, 83 quadrupole couplings lay typically 10% from the measured ones, but small ones can be far off, and in four salts with nearly degenerate d orbitals Fe's Mössbauer splittings were mostly 1.6 to 3 times too large."}, "notes": ["The gradients are for atoms at rest. Vzz is the tensor's principal value of largest size. A coupling is the size of eQVzz/h, for the isotope's tabulated quadrupole moment Q (Stone, IAEA, INDC(NDS)-0833, 2021). A site's number counts its element's sites in the structure's order.", "The gradients are those of the magnetic state, whose order, uneven filling of the orbitals or slight distortion can give a site a gradient or an asymmetry that the structure's symmetry forbids. Where it makes a site's atoms differ, the largest is given. An NQR line leaves out the hyperfine field of that order, which would split it.", "The remaining notes are on the crystal's structure and ground state.", "r²SCAN can choose the wrong magnetic order, or give one to a crystal that really has none."], "caution": "Some of these results are doubtful; see the notes after them.", "values": {"sites": {"Mg": {"Vzz_1e21_V_per_m2": -0.34, "asymmetry": 0.39, "isotope": "25Mg", "quadrupole_coupling_size_MHz": 1.66, "highest_NQR_line_MHz": 0.483}, "Nb1": {"Vzz_1e21_V_per_m2": -3.5, "asymmetry": 0.88, "Vzz_axis": "at 16° to its shortest bond (to O)", "isotope": "93Nb", "quadrupole_coupling_size_MHz": 27.1, "highest_NQR_line_MHz": 4.22}, "Nb2": {"Vzz_1e21_V_per_m2": 9.98, "asymmetry": 0.34, "Vzz_axis": "towards a neighbouring O", "isotope": "93Nb", "quadrupole_coupling_size_MHz": 77.2, "highest_NQR_line_MHz": 12.8}, "Nb3": {"Vzz_1e21_V_per_m2": -6.59, "asymmetry": 0.83, "Vzz_axis": "at 35° to its shortest bond (to O)", "isotope": "93Nb", "quadrupole_coupling_size_MHz": 51.0, "highest_NQR_line_MHz": 8.0}, "O1": {"Vzz_1e21_V_per_m2": -2.22, "asymmetry": 0.38, "isotope": "17O", "quadrupole_coupling_size_MHz": 1.37, "highest_NQR_line_MHz": 0.401}, "O2": {"Vzz_1e21_V_per_m2": 1.87, "asymmetry": 0.32, "isotope": "17O", "quadrupole_coupling_size_MHz": 1.16, "highest_NQR_line_MHz": 0.34}, "O3": {"Vzz_1e21_V_per_m2": -1.7, "asymmetry": 0.16, "isotope": "17O", "quadrupole_coupling_size_MHz": 1.05, "highest_NQR_line_MHz": 0.314}, "O4": {"Vzz_1e21_V_per_m2": 1.04, "asymmetry": 0.04, "isotope": "17O", "quadrupole_coupling_size_MHz": 0.647, "highest_NQR_line_MHz": 0.194}, "O5": {"Vzz_1e21_V_per_m2": -2.75, "asymmetry": 0.66, "isotope": "17O", "quadrupole_coupling_size_MHz": 1.7, "highest_NQR_line_MHz": 0.477}, "O6": {"Vzz_1e21_V_per_m2": -3.48, "asymmetry": 0.5, "isotope": "17O", "quadrupole_coupling_size_MHz": 2.15, "highest_NQR_line_MHz": 0.618}, "O7": {"Vzz_1e21_V_per_m2": 2.58, "asymmetry": 0.97, "isotope": "17O", "quadrupole_coupling_size_MHz": 1.6, "highest_NQR_line_MHz": 0.424}, "O8": {"Vzz_1e21_V_per_m2": -2.75, "asymmetry": 0.85, "isotope": "17O", "quadrupole_coupling_size_MHz": 1.7, "highest_NQR_line_MHz": 0.461}}}, "structure": {"cell": {"a": 12.598, "b": 3.922, "c": 6.759, "beta": 106.79}, "sites": [["Mg", "2a", 0, 0, 0], ["Nb", "2a", 0.0941, 0, 0.5756], ["Nb", "2a", 0.301, 0, 0.0161], ["Nb", "2a", 0.3999, 0, 0.6035], ["O", "2a", 0.061, 0, 0.3036], ["O", "2a", 0.1474, 0, 0.9294], ["O", "2a", 0.2541, 0, 0.6559], ["O", "2a", 0.3394, 0, 0.3124], ["O", "2a", 0.4478, 0, 0.9309], ["O", "2a", 0.5684, 0, 0.6151], ["O", "2a", 0.8271, 0, 0.0106], ["O", "2a", 0.9385, 0, 0.6456]], "relaxed_in": "r²SCAN", "starting_structure": "a calculated one from the Alexandria database"}, "ground_state": {"method": "r²SCAN", "program": "dft", "energy_above_hull_meV_per_atom": 56, "magnetic_order": "antiferromagnetic"}, "notes_on_the_results": {"notes": ["By Löwdin's projections, Nb1's d orbitals hold 3.12 electrons, and dxy + dx²−y² − (dxz + dyz)/2 − dz² is −0.11, with z along the axis of Vzz; Nb2's d orbitals hold 3.05 electrons, and dxy + dx²−y² − (dxz + dyz)/2 − dz² is +0.02, with z along the axis of Vzz; Nb3's d orbitals hold 3.16 electrons, and dxy + dx²−y² − (dxz + dyz)/2 − dz² is −0.14, with z along the axis of Vzz. These counts move charge from anions to cations, so they compare only between sites with like neighbours, and to about 0.03 electron. A positive imbalance makes Vzz more positive, but uneven p orbitals, which aren't counted, often outweigh it.", "Where the asymmetry is near 1, Vzz's sign and axis say little.", "The remaining notes are on the crystal's structure and ground state.", "In r²SCAN, a gap as narrow as this crystal's is often half the real one, or less."]}, "run_times": {"this_property": ["r²SCAN single point with electric field gradients (24 atoms, 320 k-points, spin-polarised): 98 s on 16 vCPUs (AMD EPYC).", "r²SCAN single point (24 atoms, 320 k-points, spin-polarised): 2.6 min on 16 vCPUs (AMD EPYC).", "Together these used 68 vCPU-minutes."]}}